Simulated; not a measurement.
{"formula": "Mg3Pt2AuGa3", "space_group": "P-62m", "property": "Mössbauer parameters", "of": {"nucleus": "197Au"}, "method": {"name": "r²SCAN", "program": "dft", "known_error": "Those of linear gold(I) were 11 to 38% too small, and those of square-planar gold(III) up to 1.9 mm/s off, most of all where the measured one is near zero."}, "notes": ["Spin–orbit coupling is left out, which can move the gradients at and beside Pt and Au. In our tests it moved some heavy elements' by next to nothing, and Bi's in Bi₂Se₃ by over half.", "The line was fitted to shifts from −1.47 to +2.45 mm/s, so one outside that range may be further off."], "values": {"sites": {"Au": {"isomer_shift_mm_per_s": null, "quadrupole_splitting_mm_per_s": 2.56, "Vzz_1e21_V_per_m2": 24.1, "asymmetry": 0, "Vzz_axis": "along c"}}}, "structure": {"cell": {"a": 7.215, "c": 3.375}, "sites": [["Mg", "3f", 0.3874, 0, 0], ["Pt", "2d", "1/3", "2/3", 0.5], ["Au", "1a", 0, 0, 0], ["Ga", "3g", 0.7102, 0, 0.5]], "relaxed_in": "r²SCAN", "starting_structure": "a calculated one from the Open Quantum Materials Database"}, "ground_state": {"method": "r²SCAN", "program": "dft", "energy_above_hull_meV_per_atom": 52, "magnetic_order": "none"}, "notes_on_the_results": {"notes": ["The parameters are for atoms at rest. Velocities are for the γ ray of 77.3 keV. The splitting has the sign of eQVzz, for the ground level's tabulated quadrupole moment Q of +547 mb (Stone, IAEA, INDC(NDS)-0833, 2021).", "At Au the isomer shift comes out as +4.93 mm/s.", "By Löwdin's projections in the DFT code, Au's d orbitals hold 9.59 electrons, and dxy + dx²−y² − (dxz + dyz)/2 − dz² is +0.03, with z along the axis of Vzz. These counts move charge from anions to cations, so they compare only between sites with like neighbours, and to about 0.03 electron. A positive imbalance makes Vzz more positive, but uneven p orbitals, which aren't counted, often outweigh it.", "The isomer shift is against a source in Pt, from the density at the nucleus by a straight line that is fitted to the measured shifts of 12 sites. It misses those by nearly a fifth of their range, so the shift isn't given as a value."]}, "run_times": {"this_property": ["r²SCAN single point with electric field gradients (9 atoms, 3,456 k-points): 2.2 min on 4 vCPUs (Intel Xeon).", "r²SCAN single point with electric field gradients on a coarser k-mesh as a check (9 atoms, 1,539 k-points): 53 s on 4 vCPUs (Intel Xeon).", "r²SCAN single point (9 atoms, 735 k-points): 31 s on 4 vCPUs (AMD EPYC).", "Together these used 14 vCPU-minutes."]}}